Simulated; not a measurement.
{"formula": "CaCu3Se3", "space_group": "R-3", "property": "Bader charges", "method": {"name": "r²SCAN, with Bader's analysis of the density", "program": "our DFT code", "known_error": "In our tests on over 100 crystals, our DFT code's and VASP's mean charges of an element differed by 0.01 e in the median, and by about 0.3 e at most, in perchlorates, where our DFT code's match a calculation with all the electrons."}, "notes": ["A Bader charge is not an oxidation state: in a salt it's usually smaller, and in an alloy it also counts how the atoms share the space.", "Our own script averages the atoms' charges, and gives any maximum of the density on a bond between two like atoms of a non-metal or metalloid to those atoms.", "Electrons between the atoms, as in an electride, count as an atom's unless the density has a maximum there."], "structure": {"cell": {"a": 6.907, "c": 20.586}, "sites": [["Ca", "6c", 0, 0, 0.1663], ["Cu", "18f", 0.0017, 0.342, 0.6257], ["Se", "18f", 0.0011, 0.3283, 0.413]], "relaxed_in": "r²SCAN", "starting_structure": "a calculated one from the Alexandria database"}, "values": {"mean_charges_e": {"Ca": 1.47, "Cu": 0.42, "Se": -0.91}, "mean_basin_volumes_Å3": {"Ca": 13.5, "Cu": 13.9, "Se": 28.8}}, "ground_state": {"method": "r²SCAN", "program": "our DFT code", "energy_above_hull_meV_per_atom": 47, "magnetic_order": "none"}, "run_times": {"this_property": ["Our DFT code, r²SCAN single point with Bader charges (14 atoms, 7×7×7 k-mesh): 25 s on 16 vCPUs (AMD EPYC)."]}}